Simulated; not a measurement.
{"formula": "TaVW6", "space_group": "P4/mmm", "property": "relaxed structure and formation energy", "method": {"name": "r²SCAN", "program": "dft", "known_error": "On alloys and other crystals with few anions or none in our tests, it missed measured formation enthalpies by 0.05 eV per atom and volumes by 1.5% on average. Its competing phases and elements may have used any of our builds. Put on one zero, their energies agreed within 0.13 meV per atom in nine of ten, but about one magnetic run in fifty ended in another state."}, "notes": ["A learned potential took the relaxation's first steps, and DFT finished it. No distortion of lower symmetry was looked for, except any that an order of spins or orbitals brings, so the crystal may be unstable against one.", "The values with spin–orbit coupling rest on a further run, with no atom moved. All the others leave it out.", "The hull is built from a list of measured and predicted phases of these elements, in the same method. Most of those were relaxed by a learned potential and then loosely by DFT, which in a few left the potential's cell as it was.", "In our tests the cohesive energies of 22 transition metals missed by 0.4 eV per atom on average, and a compound carries its elements' errors in proportion.", "The states at the Fermi level are averaged over about 0.1 eV.", "A label such as W1 counts that element's sites, in the structure's order.", "The formation energy is relative to bcc Ta, bcc V and bcc W.", "Our list of phases has no other structure of this formula, so none was compared."], "structure": {"cell": {"a": 4.467, "c": 6.325}, "sites": [["Ta", "1a", 0, 0, 0], ["V", "1d", 0.5, 0.5, 0.5], ["W", "1b", 0, 0, 0.5], ["W", "1c", 0.5, 0.5, 0], ["W", "4i", 0, 0.5, 0.2548]], "relaxed_in": "r²SCAN", "before_relaxation": {"source": "a calculated one from the Open Quantum Materials Database", "space_group": "P4/mmm", "cell": {"a": 4.487, "c": 6.34}, "sites": [["Ta", "1a", 0, 0, 0], ["V", "1d", 0.5, 0.5, 0.5], ["W", "1b", 0, 0, 0.5], ["W", "1c", 0.5, 0.5, 0], ["W", "4i", 0, 0.5, 0.2551]]}}, "values": {"formation_energy_eV_per_atom": -0.082, "energy_above_hull_meV_per_atom": 14, "cohesive_energy_eV_per_atom": 7.64, "band_gap_eV": 0.0, "states_at_fermi_level_per_eV_per_atom": 0.37, "unenhanced_sommerfeld_coefficient_mJ_per_K2_per_mol_of_atoms": 0.88, "density_g_per_cm3": 17.56, "volume_Å3_per_atom": 15.78, "magnetic_order": "none", "formation_energy_with_spin_orbit_eV_per_atom": -0.076, "band_gap_with_spin_orbit_eV": 0.0, "states_at_fermi_level_with_spin_orbit_per_eV_per_atom": 0.36, "dimensions_of_bonding": 3, "is_polar": false, "nearest_neighbours_Å": {"V–W": 2.72, "W–W": 2.72, "Ta–W": 2.75}, "neighbours": {"Ta": "14 W (8 at 2.75 and 6 at 3.16 Å)", "V": "14 W (8 at 2.72 and 6 at 3.16 Å)", "W1": "8 W at 2.72 Å, 4 V at 3.16 Å and 2 Ta at 3.16 Å", "W2": "8 W at 2.75 Å, 4 Ta at 3.16 Å and 2 V at 3.16 Å", "W3": "2 V at 2.72 Å, 10 W (4 at 2.72 to 2.75 and 6 at 3.10 to 3.22 Å) and 2 Ta at 2.75 Å"}, "lowest_mixture_of_other_formulas": [{"formula": "V2W7", "space_group": "P-3m1", "share_of_atoms": 0.562, "formation_energy_eV_per_atom": -0.087, "structure_is_by_analogy": true}, {"formula": "TaW2", "space_group": "I4/mmm", "share_of_atoms": 0.312, "formation_energy_eV_per_atom": -0.119, "structure_is_from": "OQMD"}, {"formula": "TaW5", "space_group": "Cmmm", "share_of_atoms": 0.125, "formation_energy_eV_per_atom": -0.076, "structure_is_from": "Alexandria"}], "energy_above_that_mixture_meV_per_atom": 14}, "notes_on_the_results": {"notes": ["The relaxed crystal is itself among the listed phases, one from OQMD.", "No lower state came from starting with parallel or opposed spins."]}, "run_times": {"relaxation_and_ground_state": ["The learned potential PET-OMat, first guess at the structure, which DFT may not use (8 atoms): 9 s on 4 vCPUs (AMD EPYC).", "r²SCAN single point, 9 runs: from 5 s (8 atoms, 256 k-points, light settings) to 29 s (16 atoms, 128 k-points, spin-polarised, light settings) on 4 vCPUs (AMD EPYC), summing to 2.2 min.", "r²SCAN single point (16 atoms, 128 k-points, spin-polarised, light settings): 15 s on 16 vCPUs (AMD EPYC).", "r²SCAN relaxation (8 atoms, 294 k-points, 4 steps): 12 s on 4 vCPUs (AMD EPYC).", "r²SCAN relaxation (8 atoms, 720 k-points, 3 steps): 9 s on 16 vCPUs (AMD EPYC).", "r²SCAN single point with band energies (8 atoms, 392 k-points, bands at 186 k-points): 12 s on 4 vCPUs (AMD EPYC).", "r²SCAN single point with density of states (8 atoms, 245 k-points, 1,960-point k-mesh for the density of states): 13 s on 4 vCPUs (AMD EPYC).", "r²SCAN+SOC single point with density of states (8 atoms, 245 k-points, 1,960-point k-mesh for the density of states): 29 s on 16 vCPUs (AMD EPYC).", "Together these used 26 vCPU-minutes."]}}